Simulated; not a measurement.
{"formula": "Li2LaNpO2Te2", "space_group": "P4mm", "property": "magnetic ground state among collinear orders", "method": {"name": "r²SCAN", "program": "dft", "known_error": "On compounds of Ce, Yb and the actinides in our tests, it told rightly whether a magnet has a net moment or is an antiferromagnet in 29 of 41, and gave moments to 30 of 43 that have no magnetic order."}, "notes": ["The moments are spins alone, and a site's is that within a sphere whose radius is about 0.4 of its atom's shortest bond.", "A partly filled 5f shell has several states in r²SCAN, and a calculation can end in one that is up to 0.1 eV per atom above the lowest, with another gap and another ranking of the magnetic orders.", "The moments on neptunium are the spins alone, without the orbital moment, which opposes the spin and is usually as large or larger. The real moments on neptunium, and their order, may be quite different, or they may vanish.", "r²SCAN puts the filled 5f levels of neptunium too high and the empty ones too low, so the real gap may be much wider than r²SCAN's. Spin–orbit coupling, which is left out, splits the 5f bands of neptunium, and may change the band gap markedly."], "caution": "Some of these results are doubtful; see the notes after them.", "values": {"magnetic_order": "antiferromagnetic", "kind_of_order_is_decided_in_this_method": true, "net_moment_μB_per_formula_unit": 0.0, "site_moments_μB": {"Np": [3.38, -3.38]}, "list_of_orders": [{"order": "the ground state's order (spins opposed in all of the Np–Np pairs at 4.18 Å and none at 9.67 Å)", "energy_meV_per_magnetic_atom": -8.2}, {"order": "spins opposed in all of the Np–Np pairs at 4.18 Å and all at 9.67 Å", "energy_meV_per_magnetic_atom": -8.1}, {"order": "spins opposed in half of the Np–Np pairs at 4.18 Å and all at 9.67 Å", "energy_meV_per_magnetic_atom": -3.3}, {"order": "spins opposed in half of the Np–Np pairs at 4.18 Å and none at 9.67 Å", "energy_meV_per_magnetic_atom": -3.2}, {"order": "parallel spins", "energy_meV_per_magnetic_atom": 0}]}, "structure": {"cell": {"a": 4.182, "c": 9.669}, "sites": [["Li", "2c", 0.5, 0, 0], ["La", "1a", 0, 0, 0.384], ["Np", "1b", 0.5, 0.5, 0.6246], ["O", "2c", 0.5, 0, 0.5068], ["Te", "1a", 0, 0, 0.8179], ["Te", "1b", 0.5, 0.5, 0.1848]], "relaxed_in": "r²SCAN", "starting_structure": "a calculated one from the Open Quantum Materials Database"}, "ground_state": {"method": "r²SCAN", "program": "dft", "energy_above_hull_meV_per_atom": null}, "notes_on_the_results": {"notes": ["By their coarse meshes of k-points, the list's energies can be several meV off.", "Spins are opposed in all of the Np–Np pairs at 4.18 Å and in none at 5.91 Å. The spins form alternating (110) layers, 3.0 Å apart.", "This is the lowest state found from six collinear starts. The list's distances and energies, per Np, are from rougher runs with fewer k-points, on the structure relaxed from parallel spins. With the two compared states relaxed and with the full k-points, this state lies 8.2 meV per Np below parallel spins. The list leaves out further states.", "The gap can differ in other magnetic orders that lie close in energy.", "The f electrons can settle in several states here, and a plain start needn't reach the lowest. So after a first relaxation and search of the magnetic orders, the DFT code searched for it, on coarse settings and with no symmetry imposed. The r²SCAN structure and order were then found again, starting from that search's orbitals, which have less symmetry than the structure that is given, as the final ones may. A lower state may still exist, as in a larger cell. The starts and orders that this record tells of are the second search's. Each search of the orbitals was also tried with a negligible U, of 10⁻⁶ eV, which can change where it ends. The crystal isn't compared with competing phases, since their orbitals weren't searched in that way. The ground state wasn't run with spin–orbit coupling."]}}